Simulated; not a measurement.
{"series": "Core levels after adsorption of NHx on amorphous Al₂O₃ with 7.2 OH per nm²", "what_changes": "the number of H", "about": "These values are gathered from the members' own records, and the series may have further members that aren't given here. A pair of members is compared in the methods that have both. The methods disagree on it if two put it in opposite orders, each by more than any stated margin, and it's otherwise too close to tell if one is within that margin. Signs are counted likewise. A percentage is null where the mean size is within the margin. Agreement between methods doesn't show that they're right.", "quantities": [{"quantity": "N 1s binding energy from the clean face's vacuum level, in eV", "methods_and_checks": ["Plane-wave PAW DFT in VASP 6.6.1, as the difference of total energies with and without a core hole, corrected on a surface for the hole's periodic images. Each functional takes the same structure, which r²SCAN+rVV10 in our DFT code relaxed, mostly from a learned potential's proposal. Each element's binding energies are tied to one measured line, so the functionals' agreement on their size shows little, and it's their changes between members that test them. The runs have a frozen core, and on our test molecules r²SCAN's 2p shifts of Al, Si, P and S were on average 6 to 7% larger than all-electron PySCF's, by up to 0.6 eV, and some metals' were off by as large a share or more. A small shift whose initial- and final-state parts nearly cancel can be off by a larger one. A member with unlike atoms of an element gives the sort that its note names. Unless the quantity names an element, that atom can be of another element from one member to the next, as the one that binds comes first. Outside metals each face has its own zero, its vacuum level, so a change of binding energy between faces includes that of their potentials, and spectra wouldn't show it as it stands. Members can differ in their site and coverage, and their own records have the known errors."], "members": [{"member": "NH", "note": "1s of N in NH, bonded to H, and to O and 2 Al of the surface", "r²SCAN": 404.67, "HSE06": 404.8, "PBEsol": 404.67}, {"member": "NH3", "note": "1s of N in NH3, bonded to 3 H, and to Al of the surface", "r²SCAN": 406.72, "HSE06": 406.78, "PBEsol": 406.61}], "agreement": {"margin": 0.1, "all methods": {"on_each_member's_sign": {"agree": 2, "disagree": 0}, "on_each_pair's_order": {"agree": 1, "disagree": 0}}, "HSE06 against r²SCAN": {"on_each_member's_sign": {"agree": 2, "disagree": 0}, "on_each_pair's_order": {"agree": 1, "disagree": 0}, "mean_difference": 0.095, "mean_absolute_difference_as_percent_of_the_mean_size": 0.0, "mean_absolute_difference_in_changes_between_members_as_percent_of_their_mean_size": 3.4}, "PBEsol against r²SCAN": {"on_each_member's_sign": {"agree": 2, "disagree": 0}, "on_each_pair's_order": {"agree": 1, "disagree": 0}, "mean_difference": -0.055, "mean_absolute_difference_as_percent_of_the_mean_size": 0.0, "mean_absolute_difference_in_changes_between_members_as_percent_of_their_mean_size": 5.4}}}, {"quantity": "shift from the substrate's own line, of a surface atom that the species has changed, in eV", "methods_and_checks": ["Plane-wave PAW DFT in VASP 6.6.1, as the difference of total energies with and without a core hole, corrected on a surface for the hole's periodic images. Each functional takes the same structure, which r²SCAN+rVV10 in our DFT code relaxed, mostly from a learned potential's proposal. Each element's binding energies are tied to one measured line, so the functionals' agreement on their size shows little, and it's their changes between members that test them. The runs have a frozen core, and on our test molecules r²SCAN's 2p shifts of Al, Si, P and S were on average 6 to 7% larger than all-electron PySCF's, by up to 0.6 eV, and some metals' were off by as large a share or more. A small shift whose initial- and final-state parts nearly cancel can be off by a larger one. A member with unlike atoms of an element gives the sort that its note names. Unless the quantity names an element, that atom can be of another element from one member to the next, as the one that binds comes first. Outside metals each face has its own zero, its vacuum level, so a change of binding energy between faces includes that of their potentials, and spectra wouldn't show it as it stands. Members can differ in their site and coverage, and their own records have the known errors."], "members": [{"member": "NH", "note": "2p3/2 of surface Al bonded to 3 O, and to N of the species", "r²SCAN": 0.04, "HSE06": 0.08, "PBEsol": 0.09}, {"member": "NH3", "note": "2p3/2 of surface Al bonded to 5 O, and to N of the species", "r²SCAN": 0.65, "HSE06": 0.65, "PBEsol": 0.62}], "agreement": {"margin": 0.1, "all methods": {"on_each_member's_sign": {"agree": 1, "disagree": 0, "too_close_to_tell": 1}, "on_each_pair's_order": {"agree": 1, "disagree": 0}}, "HSE06 against r²SCAN": {"on_each_member's_sign": {"agree": 1, "disagree": 0, "too_close_to_tell": 1}, "on_each_pair's_order": {"agree": 1, "disagree": 0}, "mean_difference": 0.02, "mean_absolute_difference_as_percent_of_the_mean_size": 5.8, "mean_absolute_difference_in_changes_between_members_as_percent_of_their_mean_size": 6.6}, "PBEsol against r²SCAN": {"on_each_member's_sign": {"agree": 1, "disagree": 0, "too_close_to_tell": 1}, "on_each_pair's_order": {"agree": 1, "disagree": 0}, "mean_difference": 0.01, "mean_absolute_difference_as_percent_of_the_mean_size": 11.6, "mean_absolute_difference_in_changes_between_members_as_percent_of_their_mean_size": 13.1}}}]}